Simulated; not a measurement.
{"material": "amorphous ZrO₂ on 4H-SiC", "family": "amorphous insulators on GaN and silicon carbide", "design": {"channel": "4H-SiC", "host": "Zr", "guest": null, "share": 0.1, "nitrogen": 0}, "what": "one cell of amorphous ZrO₂", "formula": "Zr33O66", "method": "Quenched from the melt with the learned potential PET-MAD, which also gave the vibrations, and relaxed with its cell in r²SCAN (our DFT code). The gap with vibrations is from one snapshot, so its difference from the gap at rest is noisy. A gap is at Γ. It passes over one filled level for every 20 anions, and up to as many empty ones that are spread over fewer than ten atoms. The optical permittivity is from r²SCAN in VASP.", "check_against_measurements": {"summary": "Barriers for holes were compared with 18 photoemission values from three groups, mostly of simple oxides on GaN. A change of insulator within one group's values was 0.63 eV off, against 1.03 eV for predicting no change, but among the metal oxides alone it was hardly better than predicting no change. Barriers for electrons failed the same check (1.6 eV off, no better than no change), and oxynitrides, the interface's own dipole and the other properties are unchecked.", "properties": {"barrier for holes": {"bar": "missed, with an error in a change of 0.63 eV, where 0.5 was allowed and predicting no change gives 1.03", "least_change_taken_as_resolved": "0.65 eV"}}, "failed": {"barrier for electrons": "an error in a change of 1.63 eV, against a bar of 0.50 and 1.60 for predicting no change"}}, "known_limit": "Against 12 measured cases on GaN and SiC, ten of this method's conduction edges were within about 0.8 eV, as often high as low. MgO's was about 3 eV too low, and that of an oxide of Al and Ti 1.5 eV too high. So a change in the barrier for electrons between insulators was no better than predicting none.", "caveats": ["By our own rule, a cell is partly crystallised if its cations' strongest Bragg peak is over half a perfect crystal's. Glassy ones have 0.15 to 0.4 of it, and some lie between.", "The hybrid's gaps of these glasses can miss those of real films by about 2 eV either way. Silica's is 9.9 eV against a measured 8.9 (Afanas'ev and Stesmans, 2000), and MgO's barriers on GaN are 2.3 eV for holes and 0.1 for electrons, against a measured 1.2 and 2.8 (Supardan and colleagues, 2019)."], "quench_ps": 13.8, "partly_crystallised": false, "density_g_cm3": 5.239, "optical_permittivity_zz": 4.485, "gap_ev": {"r2scan": 4.117, "hse06": 5.195, "dielectric_dependent_pbe0": 5.706, "dielectric_dependent_pbe0_with_vibrations": 5.582}, "cations": {"Zr": {"anions_around": 6.424, "median_bond_angstrom": 2.124}}, "largest_force_left_ev_angstrom": 0.051, "structure_from_learned_potential": {"lattice_angstrom": [[10.887, 0.0, 0.0], [0.0, 10.887, 0.0], [0.0, 0.0, 10.887]], "sites_fractional": [["Zr", 0.0939, 0.0278, 0.6551], ["O", 0.8551, 0.3856, 0.6143], ["O", 0.5038, 0.0197, 0.8609], ["O", 0.6134, 0.2085, 0.6879], ["Zr", 0.3523, 0.0325, 0.4175], ["Zr", 0.6801, 0.9788, 0.391], ["Zr", 0.5686, 0.663, 0.5026], ["Zr", 0.3194, 0.4493, 0.448], ["O", 0.5971, 0.9804, 0.1305], ["O", 0.0646, 0.73, 0.9657], ["O", 0.2519, 0.1205, 0.2742], ["Zr", 0.8458, 0.565, 0.5344], ["O", 0.2416, 0.172, 0.7004], ["O", 0.954, 0.6247, 0.3846], ["O", 0.9625, 0.9528, 0.5318], ["Zr", 0.8893, 0.6721, 0.9564], ["Zr", 0.4398, 0.9416, 0.0337], ["O", 0.335, 0.248, 0.4708], ["Zr", 0.9333, 0.1253, 0.9184], ["O", 0.4236, 0.4119, 0.6142], ["O", 0.1458, 0.3943, 0.5216], ["O", 0.1794, 0.0568, 0.4907], ["O", 0.1725, 0.1689, 0.0484], ["O", 0.0393, 0.263, 0.8274], ["O", 0.7542, 0.0507, 0.9461], ["Zr", 0.8316, 0.8891, 0.6702], ["O", 0.4869, 0.5629, 0.8639], ["O", 0.7334, 0.5583, 0.9154], ["Zr", 0.4485, 0.898, 0.7246], ["Zr", 0.2566, 0.7606, 0.231], ["Zr", 0.4169, 0.2227, 0.6461], ["O", 0.8416, 0.7559, 0.542], ["O", 0.8966, 0.0622, 0.7371], ["O", 0.2786, 0.5929, 0.5727], ["Zr", 0.7988, 0.3956, 0.981], ["Zr", 0.58, 0.1746, 0.192], ["O", 0.7896, 0.2582, 0.8344], ["Zr", 0.779, 0.9417, 0.1056], ["O", 0.2056, 0.4237, 0.7897], ["O", 0.6414, 0.8623, 0.7019], ["Zr", 0.141, 0.7134, 0.6339], ["O", 0.6885, 0.2935, 0.3185], ["O", 0.5716, 0.782, 0.9477], ["O", 0.1281, 0.7784, 0.4737], ["O", 0.4203, 0.2545, 0.8357], ["Zr", 0.2225, 0.2383, 0.8762], ["Zr", 0.1222, 0.2243, 0.42], ["O", 0.4777, 0.5397, 0.3947], ["O", 0.241, 0.9196, 0.071], ["O", 0.7463, 0.0527, 0.5432], ["O", 0.759, 0.101, 0.2305], ["O", 0.0089, 0.5723, 0.6434], ["Zr", 0.9672, 0.8221, 0.3982], ["O", 0.256, 0.3843, 0.0157], ["O", 0.3337, 0.8674, 0.3577], ["Zr", 0.1127, 0.0299, 0.1664], ["Zr", 0.8027, 0.2052, 0.646], ["O", 0.0293, 0.8468, 0.7312], ["O", 0.3599, 0.8419, 0.8883], ["O", 0.2489, 0.8852, 0.6901], ["O", 0.1156, 0.0367, 0.8567], ["O", 0.5892, 0.8274, 0.4362], ["O", 0.4348, 0.0342, 0.593], ["O", 0.9647, 0.4935, 0.9149], ["O", 0.6423, 0.2764, 0.0302], ["O", 0.9593, 0.002, 0.061], ["Zr", 0.8625, 0.2635, 0.2395], ["O", 0.9109, 0.2561, 0.0566], ["Zr", 0.3034, 0.2718, 0.1584], ["Zr", 0.0446, 0.3838, 0.6766], ["O", 0.4242, 0.1336, 0.0839], ["Zr", 0.6053, 0.1761, 0.8765], ["O", 0.8147, 0.8894, 0.3002], ["Zr", 0.0674, 0.509, 0.2962], ["O", 0.7088, 0.5689, 0.4019], ["O", 0.6847, 0.5945, 0.6356], ["O", 0.8112, 0.7656, 0.0852], ["Zr", 0.15, 0.5405, 0.9657], ["O", 0.4667, 0.3291, 0.2319], ["O", 0.5263, 0.0809, 0.3491], ["Zr", 0.3572, 0.5383, 0.7358], ["O", 0.2064, 0.3607, 0.2962], ["O", 0.2783, 0.6358, 0.0692], ["O", 0.2209, 0.6561, 0.8111], ["O", 0.4705, 0.7058, 0.6722], ["O", 0.7926, 0.4351, 0.1629], ["O", 0.0105, 0.1398, 0.2873], ["O", 0.8188, 0.7593, 0.8123], ["Zr", 0.1747, 0.856, 0.884], ["O", 0.0074, 0.2062, 0.5823], ["O", 0.2323, 0.5965, 0.3251], ["Zr", 0.4628, 0.651, 0.0319], ["O", 0.4294, 0.7939, 0.1516], ["O", 0.5641, 0.5494, 0.132], ["Zr", 0.6217, 0.4619, 0.2749], ["O", 0.9666, 0.3596, 0.3583], ["O", 0.0489, 0.5439, 0.1268], ["Zr", 0.6374, 0.6851, 0.8011], ["O", 0.0884, 0.8566, 0.2473]]}, "structure_after_r2scan": {"lattice_angstrom": [[10.863, 0.024, 0.017], [0.024, 10.788, 0.092], [0.017, 0.092, 10.999]], "sites_fractional": [["Zr", 0.095, 0.0274, 0.6536], ["O", 0.8572, 0.3849, 0.6115], ["O", 0.5026, 0.021, 0.8599], ["O", 0.6124, 0.2071, 0.6896], ["Zr", 0.353, 0.031, 0.4171], ["Zr", 0.6813, 0.9796, 0.3943], ["Zr", 0.5658, 0.6604, 0.5048], ["Zr", 0.3195, 0.4501, 0.4467], ["O", 0.5959, 0.9818, 0.1268], ["O", 0.0617, 0.7307, 0.9631], ["O", 0.2516, 0.1205, 0.2739], ["Zr", 0.8457, 0.5662, 0.5351], ["O", 0.2413, 0.1727, 0.6996], ["O", 0.9543, 0.6274, 0.386], ["O", 0.9619, 0.9556, 0.5339], ["Zr", 0.8866, 0.6709, 0.9637], ["Zr", 0.439, 0.943, 0.0318], ["O", 0.3364, 0.2472, 0.4704], ["Zr", 0.9325, 0.1247, 0.9176], ["O", 0.4278, 0.4114, 0.6114], ["O", 0.145, 0.3965, 0.5146], ["O", 0.1808, 0.0552, 0.4906], ["O", 0.1705, 0.1697, 0.0477], ["O", 0.0374, 0.264, 0.8264], ["O", 0.7544, 0.0509, 0.9466], ["Zr", 0.8346, 0.8873, 0.6732], ["O", 0.4877, 0.5599, 0.8639], ["O", 0.7324, 0.5579, 0.9177], ["Zr", 0.4506, 0.8965, 0.7269], ["Zr", 0.2585, 0.762, 0.2269], ["Zr", 0.4171, 0.2209, 0.6447], ["O", 0.8417, 0.7578, 0.543], ["O", 0.894, 0.062, 0.7385], ["O", 0.282, 0.5923, 0.5751], ["Zr", 0.7981, 0.3933, 0.9814], ["Zr", 0.5784, 0.1751, 0.1904], ["O", 0.7869, 0.2614, 0.8343], ["Zr", 0.7789, 0.9429, 0.1087], ["O", 0.2052, 0.421, 0.7855], ["O", 0.6441, 0.8622, 0.704], ["Zr", 0.1437, 0.7117, 0.6371], ["O", 0.6861, 0.2932, 0.3172], ["O", 0.572, 0.7814, 0.9429], ["O", 0.128, 0.7805, 0.4796], ["O", 0.4186, 0.2589, 0.8323], ["Zr", 0.2221, 0.2371, 0.8746], ["Zr", 0.1214, 0.2237, 0.4165], ["O", 0.4774, 0.5407, 0.3927], ["O", 0.2403, 0.9185, 0.0719], ["O", 0.747, 0.0596, 0.5403], ["O", 0.7569, 0.1013, 0.2293], ["O", 0.0101, 0.5705, 0.6436], ["Zr", 0.9687, 0.825, 0.4017], ["O", 0.2553, 0.3844, 0.0115], ["O", 0.3352, 0.8667, 0.3538], ["Zr", 0.1113, 0.0303, 0.166], ["Zr", 0.8009, 0.2059, 0.6469], ["O", 0.0307, 0.8461, 0.7312], ["O", 0.3599, 0.8405, 0.89], ["O", 0.2497, 0.8851, 0.693], ["O", 0.1149, 0.0369, 0.8561], ["O", 0.5894, 0.8276, 0.4426], ["O", 0.4357, 0.0317, 0.5919], ["O", 0.9642, 0.4933, 0.9247], ["O", 0.6407, 0.2764, 0.0296], ["O", 0.9599, 0.9991, 0.0607], ["Zr", 0.861, 0.2643, 0.2392], ["O", 0.9086, 0.2519, 0.0572], ["Zr", 0.3024, 0.2733, 0.1563], ["Zr", 0.0482, 0.3807, 0.6714], ["O", 0.4223, 0.1357, 0.0811], ["Zr", 0.6038, 0.178, 0.8772], ["O", 0.8158, 0.891, 0.3029], ["Zr", 0.0671, 0.5114, 0.2974], ["O", 0.7076, 0.5677, 0.4048], ["O", 0.6856, 0.5938, 0.6368], ["O", 0.8076, 0.7654, 0.0896], ["Zr", 0.1488, 0.5414, 0.9662], ["O", 0.4653, 0.3301, 0.2287], ["O", 0.5261, 0.0789, 0.347], ["Zr", 0.3599, 0.5324, 0.7365], ["O", 0.207, 0.3618, 0.294], ["O", 0.2779, 0.6358, 0.069], ["O", 0.2228, 0.6529, 0.8132], ["O", 0.4714, 0.7049, 0.6744], ["O", 0.7923, 0.4354, 0.1613], ["O", 0.0096, 0.1379, 0.2876], ["O", 0.8213, 0.7581, 0.8161], ["Zr", 0.1745, 0.8557, 0.8834], ["O", 0.0109, 0.2055, 0.5823], ["O", 0.2322, 0.5982, 0.3264], ["Zr", 0.4619, 0.6504, 0.0276], ["O", 0.4315, 0.793, 0.1477], ["O", 0.5637, 0.5509, 0.1309], ["Zr", 0.6208, 0.4644, 0.2751], ["O", 0.9663, 0.3587, 0.3563], ["O", 0.051, 0.5504, 0.1299], ["Zr", 0.64, 0.6832, 0.8009], ["O", 0.0895, 0.8568, 0.2503]]}, "run_times": ["r²SCAN and HSE06 on the channel's crystal in our DFT code (8 atoms): 8 s on 16 vCPUs (Intel Xeon).", "melt, quench and vibrations of the glass with PET-MAD, 6 runs (99 atoms): 888 to 1,535 s each on 4 vCPUs (AMD EPYC, Intel Xeon).", "r²SCAN relaxation of the glass in our DFT code, 6 runs (99 atoms): 70 to 394 s each on 16 vCPUs (AMD EPYC, Intel Xeon).", "levels of the glass in our DFT code, once with HSE06 and twice with dielectric-dependent PBE0, 6 runs (99 atoms): 195 to 486 s each on 16 vCPUs (AMD EPYC, Intel Xeon).", "melt and quench of the insulator on the channel with PET-MAD, 10 runs (273 atoms): 609 to 1,631 s each on 16 vCPUs (AMD EPYC, Intel Xeon).", "r²SCAN relaxation of the stack in our DFT code, 10 runs (369 atoms): 152 to 483 s each on 16 vCPUs (AMD EPYC, Intel Xeon)."]}